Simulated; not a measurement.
{"formula": "SnP2O6", "space_group": "Cc", "property": "Mössbauer parameters", "of": {"nucleus": "119Sn"}, "method": {"name": "r²SCAN", "program": "dft", "known_error": "In our tests its isomer shifts missed 27 measured ones by 0.12 mm/s on average, and its splittings were typically a quarter off, and too large for tin(II)."}, "notes": ["The parameters are for atoms at rest. Velocities are for the γ ray of 23.87 keV. The splitting has the sign of eQVzz, for the excited level's tabulated quadrupole moment Q of −132 mb (Stone, IAEA, INDC(NDS)-0833, 2021).", "The isomer shift is against CaSnO₃ or SnO₂, from the density at the nucleus by a straight line that is fitted to the measured shifts of 27 sites. How well it ranks similar crystals hasn't been tested.", "Spin–orbit coupling is left out, which can move the gradients at and beside Sn. In our tests it moved some heavy elements' by next to nothing, and Bi's in Bi₂Se₃ by over half.", "The remaining notes are on the crystal's structure and ground state.", "The gap in r²SCAN is typically 20 to 30% too narrow, by our tests."], "caution": "The crystal's structure or ground state is in some doubt; see the notes after the results.", "values": {"sites": {"Sn": {"isomer_shift_mm_per_s": 3.6, "quadrupole_splitting_mm_per_s": 1.45, "Vzz_1e21_V_per_m2": -17.4, "asymmetry": 0.25, "Vzz_axis": "at 42° to its shortest bond (to O)"}}}, "structure": {"cell": {"a": 12.898, "b": 6.93, "c": 8.568, "beta": 126.88}, "sites": [["Sn", "4a", 0, 0.1336, 0], ["P", "4a", 0.0762, 0.3701, 0.6307], ["P", "4a", 0.2125, 0.3552, 0.4517], ["O", "4a", 0.0268, 0.1739, 0.6203], ["O", "4a", 0.1335, 0.1961, 0.3103], ["O", "4a", 0.1542, 0.4387, 0.8542], ["O", "4a", 0.1994, 0.3562, 0.6237], ["O", "4a", 0.3547, 0.3541, 0.5487], ["O", "4a", 0.4867, 0.0241, 0.4964]], "relaxed_in": "r²SCAN", "starting_structure": "a calculated one from the Open Quantum Materials Database"}, "ground_state": {"method": "r²SCAN", "program": "dft", "energy_above_hull_meV_per_atom": 27, "magnetic_order": "none"}, "notes_on_the_results": {"notes": ["By Löwdin's projections, Sn's valence shell holds 1.80 s and 1.14 p electrons, of which the p orbital along the axis of Vzz holds 0.53 electrons, and the two across it 0.31 each on average. These counts move charge from anions to cations, so they compare only between sites with like neighbours, and to about 0.03 electron. In our tests such counts followed large changes of a gradient, but not always those of about 10%. In a few test crystals an s electron was worth about +3.6 mm/s of shift, and a p electron −0.4.", "The remaining notes are on the crystal's structure and ground state.", "Another structure of this formula, one from the Materials Project in space group Pbca, lies 12 meV per atom below the crystal."]}, "run_times": {"this_property": ["r²SCAN single point with electric field gradients (18 atoms, 135 k-points): 10 s on 16 vCPUs (AMD EPYC).", "r²SCAN single point (18 atoms, 135 k-points): 16 s on 16 vCPUs (AMD EPYC).", "Together these used 6.9 vCPU-minutes."]}}